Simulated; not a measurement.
{"material": "amorphous Hf₇₄La₂₆ oxynitride with 41% N", "nominal_atomic_percent": {"Hf": 29.0, "La": 10.19, "N": 24.93, "O": 35.88}, "how_its_cells_were_made": "The learned potential PET-MAD-S 1.6 cooled 6 melts of about 98 atoms (starting temperature 4400 to 4500 K) at 97 to 99 K/ps, with its pressure corrected to DFT's, to 45% of their starting temperature, and then to 300 K in a few ps. VASP, in r²SCAN+rVV10 without spin, then relaxed each glass's atoms and volume at 0 K. Springs kept the hot anions from pairing. So fast a quench leaves more disorder than a real glass has, and the composition may really crystallise or unmix.", "cell": "Number 1 of 6. One cell's values scatter about the glass's.", "atoms_in_the_cell": {"Hf": 28, "La": 10, "N": 24, "O": 35}, "structure": {"method": "A learned potential's quench, last relaxed in r²SCAN+rVV10 by our DFT code.", "cubic_cell_side_angstrom": 11.012, "positions_angstrom": {"Hf": [[10.22, 10.71, 4.6], [1.61, 9.6, 2.24], [7.79, 0.79, 3.02], [3.16, 0.9, 4.57], [8.5, 8.64, 2.79], [7.02, 3.33, 8.21], [3.77, 9.18, 10.71], [7.15, 9.04, 0.14], [6.29, 0.43, 9.26], [4.41, 3.85, 6.93], [8.38, 6.14, 10.22], [10.71, 7.73, 0.42], [6.16, 6.47, 1.78], [3.69, 4.06, 10.0], [1.06, 10.53, 9.95], [3.43, 6.9, 4.74], [3.34, 1.04, 8.04], [0.73, 1.78, 2.5], [9.39, 2.63, 5.11], [4.82, 9.24, 3.3], [5.42, 6.62, 9.34], [10.75, 1.78, 7.77], [1.63, 9.84, 6.57], [9.9, 4.81, 7.45], [1.58, 4.25, 5.37], [6.91, 3.59, 0.45], [4.61, 8.79, 6.94], [11.0, 4.37, 10.71]], "La": [[10.87, 7.11, 5.0], [1.87, 6.9, 8.43], [2.51, 6.09, 1.75], [9.35, 1.01, 0.15], [9.57, 4.83, 2.69], [6.44, 0.36, 5.82], [7.25, 6.45, 5.8], [9.4, 9.04, 8.22], [5.59, 3.52, 3.66], [4.23, 1.15, 1.26]], "N": [[1.36, 10.99, 4.04], [1.81, 8.52, 0.24], [4.97, 0.33, 3.71], [10.49, 6.4, 9.78], [6.45, 5.53, 10.9], [3.31, 0.01, 9.81], [4.64, 5.85, 2.98], [6.47, 8.47, 2.32], [10.64, 3.53, 8.97], [8.22, 10.11, 4.24], [1.41, 0.6, 7.8], [8.6, 7.49, 0.88], [7.43, 2.16, 4.52], [2.64, 8.06, 6.41], [9.75, 1.25, 3.18], [1.68, 5.77, 4.05], [3.63, 10.77, 6.36], [5.55, 1.86, 7.66], [2.85, 8.27, 3.31], [7.29, 2.24, 9.9], [5.17, 8.22, 5.06], [9.78, 0.83, 6.15], [1.0, 0.33, 0.95], [5.25, 4.58, 8.64]], "O": [[3.98, 8.25, 8.9], [7.38, 7.8, 9.47], [8.03, 5.18, 8.38], [10.74, 2.94, 1.17], [6.68, 2.0, 1.75], [8.87, 4.39, 0.27], [0.15, 5.92, 1.43], [0.14, 3.23, 6.39], [0.91, 9.06, 8.36], [8.7, 2.97, 7.15], [10.72, 8.77, 2.56], [7.93, 10.44, 9.72], [1.97, 4.23, 0.04], [3.01, 3.05, 8.39], [7.17, 4.7, 2.38], [4.79, 3.27, 0.42], [0.65, 5.65, 6.73], [9.26, 7.08, 6.89], [3.66, 9.98, 1.62], [2.78, 2.13, 2.85], [5.76, 7.13, 7.42], [10.83, 9.23, 5.88], [3.21, 2.74, 5.5], [3.53, 6.04, 10.09], [8.21, 10.36, 1.42], [6.14, 10.07, 7.74], [5.63, 10.48, 10.91], [8.74, 6.95, 3.83], [9.25, 4.77, 5.33], [10.37, 0.53, 9.3], [0.21, 3.33, 3.9], [6.01, 4.34, 5.84], [5.3, 7.83, 0.17], [3.24, 5.29, 6.25], [10.31, 9.4, 10.44]]}}, "density": {"method": "The volume that VASP's r²SCAN+rVV10 gave after the learned potential's quench.", "known_error": "It was 4% from the measured density (root mean square) in 45 oxide glasses and dense films.", "g_per_cm3": 9.06}, "thermal_conductivity": {"method": "Calculated by the harmonic theory of Allen and Feldman, in r²SCAN+rVV10 without spin, by our plane-wave PAW DFT code. That relaxed the cell's atoms again at its volume, to 0.003 eV/Å, and found its force constants by perturbation theory, at 500 eV and Γ. They were interpolated to 4×4×4 wavevectors, with the long-ranged forces of the Born charges. A mode's diffusivity sums its couplings to the others by the heat flux, and we gave that sum's delta function a Gaussian's standard deviation of 1 meV, which is four spacings of the lower half of the modes. The modes have Bose–Einstein statistics, and the structure is frozen at every temperature. Anharmonicity, the long free paths of sound waves, any electrons' heat and a film's interfaces are left out.", "known_error": "It usually reads low, and it failed its check on films. For about 55 bulk oxide glasses at room temperature, it gave a median 0.8 of the measured value, and 0.65 to 1.1 for eight in ten. About a quarter of those were measured as diffusivities, which we multiplied by our own heat capacities. For 19 oxide and nitride films the median was 0.8 too, but that range was 0.5 to 1.6, and it predicted the changes between one laboratory's films no better than assuming none. In–Zn and In–Ga–Zn oxides read 0.45 to 0.75, and no oxide of Hf or Zr could be checked. Other temperatures are nearly unchecked, and the cold values can be much lower still, as Si₃N₄'s was at 100 K.", "at_300_k_w_per_m_k": 0.795, "along_x_y_and_z_at_300_k_w_per_m_k": [0.786, 0.772, 0.828], "by_temperature_w_per_m_k": {"100 K": 0.416, "150 K": 0.56, "200 K": 0.667, "250 K": 0.742, "300 K": 0.795, "400 K": 0.86, "500 K": 0.896, "600 K": 0.917}}, "dielectric_response": {"method": "Perturbation theory in r²SCAN+rVV10 by our DFT code, on a shifted 2×2×2 mesh, with the ions' part from the harmonic modes at Γ. One soft mode can dominate that part in a cell.", "known_error": "These weren't themselves checked against measurements. In 356 oxide cells both constants were a median 2% above those of a method in VASP, whose static constant erred by about 25% against measured oxides. That one was 1.6 to 1.8 times too high for five of nine films with much La or Zr, and only 0.4 to 0.6 of the four highest measured constants, those of Nb₂O₅, SrTa₂O₆, LaLuO₃ and a bismuth borate.", "electronic_dielectric_constant": 5.76, "static_dielectric_constant": 27.9, "mean_born_charges_e": {"Hf": 4.8, "La": 4.34, "N": -3.34, "O": -2.79}}, "run_times": ["r²SCAN+rVV10 relaxation, perturbation theory with a field and Allen–Feldman sums in our DFT code (97 atoms): 846 s on 16 vCPUs (AMD EPYC)."]}